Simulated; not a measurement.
{"material": "amorphous SiO₂/largely crystalline HfO₂ with an oxide layer of 50% V and 50% Zr", "family": "dipole layers between amorphous silica and largely crystalline hafnia", "design": {"dopant": "V", "codopant": "Zr", "share": 50}, "added_cations_1e14_per_cm2": {"V": 3.63, "Zr": 3.63}, "method": "Learned potentials made this structure. NEP89 quenched the two films, and PET-MAD relaxed them, and then, with every mass set to 25 u, melted the middle of the stack at 5000 K, held it at 3200 K for 4.5 ps, cooled it to 1400 K in 9 ps and then to 100 K, and relaxed it. r²SCAN at 500 eV (PAW, Γ point, dipole correction) then relaxed it for up to 12 steps, towards 0.12 eV/Å. Atoms tagged 0 stayed where the potentials put them, and those tagged 2 moved as one body. The undoped stacks' and crystalline oxides' values were calculated beforehand in the DFT code, with the same PAW files. A threshold shift is the vacuum step of a blank, which is the same stack with a layer of HfO₂, less this stack's.", "check_against_measurements": "This method missed its check: for six elements, differences between mean shifts were 0.32 V off, where 0.25 was allowed and predicting no change gives 0.44. That supports a large change's direction, and not its size. The other quantities are unchecked. No measured shift was compared for V. No measured shift was compared for Zr.", "limits": "There is no silicon channel, gate metal or fixed charge, and the layer was put at the interface by hand. The potentials have no explicit long-range electrostatics. PET-MAD's energies favour large dipoles more than r²SCAN's do, so it probably exaggerates differences between layers. The slab's free faces can set its gap. The melt's height is fixed by an assumed volume for each oxide, which the added thickness mostly repeats.", "note": "This is one small glass. Its step scatters from glass to glass by 0.6 to 1.2 V, depending on the layer, so only the mean of many is a prediction. A state's shares are as the DFT code divides it among the atoms, and another division would give other shares.", "zero_of_the_shifts": "The blank only adds HfO₂ to HfO₂, which should shift nothing, yet its vacuum step lies 0.26 ± 0.05 V from that of the stack with no layer, for an unknown cause. So the zero of these shifts is unsure by about that much, and those from the blank were mostly more negative than the measured ones. This layer's mean shift is negative from the blank and positive from the stack with no layer, so the calculation doesn't show which way it moves a threshold.", "threshold_shift_of_all_cells_V": {"mean": -0.211, "standard_error": 0.069, "cells": 127, "mean_from_the_stack_with_no_layer": 0.052}, "r2SCAN": {"vacuum_step_hafnia_less_silica_eV": -1.772, "slab_gap_eV": 2.13, "highest_filled_state_shares": {"Si": 0.0, "O": 0.94, "Hf": 0.03, "Zr": 0.03, "V": 0.0}, "lowest_empty_state_shares": {"Si": 0.01, "O": 0.25, "Hf": 0.0, "Zr": 0.0, "V": 0.74}, "threshold_shift_V": 0.299, "largest_force_left_eV_per_angstrom": 0.077, "dopants": {"V": {"effective_coordination_number": 3.8, "oxygen_bond_angstrom": 1.734, "share_of_its_oxygens_on_Si": 0.38, "share_of_its_oxygens_on_Hf": 0.25}, "Zr": {"effective_coordination_number": 4.37, "oxygen_bond_angstrom": 2.006, "share_of_its_oxygens_on_Si": 0.4, "share_of_its_oxygens_on_Hf": 0.27}}, "Si_O_Si_bridges": 42, "oxygens_on_one_Si": 12, "O_O_bonds": 0}, "structure_from_the_learned_potentials": {"cell_angstrom": [10.5, 10.5, 30.0], "elements": "Si Si O O O O O Si O O Si O O O Si O O O Si O O Si Si O O O O Si O O O O Si O Si O Si O Si O O O O O Si O Si Si Si O O Si Si O O O O O O Si O O O O O Si O Si Si O Si O O O O Hf O Hf Hf Hf O O O O O O Hf Hf Hf O O O Hf Hf Hf O O O O O Hf O O O O Hf Hf O O Hf O Hf O O O Hf Hf O O O Hf Hf O O Hf O Hf Hf O Hf O Hf O O O O O O O O O O O O O O Zr O O O O V O Zr O O Zr V O O O O Zr O V O O O V O", "tags": "00011101010000001100100100011011000111101101111110000000010110110001011022212212211211211212211211212222111122221212121212111122212211111111222211111111111111111111111111", "positions_angstrom": [[7.484, 8.54, 6.415], [7.099, 0.85, 6.403], [1.597, 6.34, 6.072], [3.94, 8.972, 14.022], [5.415, 4.557, 12.39], [8.179, 0.501, 11.898], [4.735, 9.194, 9.081], [2.17, 0.022, 11.141], [6.748, 2.186, 5.537], [0.72, 0.716, 10.929], [2.865, 2.581, 6.54], [6.34, 3.605, 7.647], [8.898, 7.745, 6.461], [1.711, 3.65, 6.103], [1.023, 4.974, 6.714], [5.766, 0.5, 7.303], [2.773, 5.151, 12.944], [8.24, 4.81, 12.578], [5.43, 6.338, 6.178], [4.28, 2.982, 5.9], [4.69, 2.534, 16.589], [6.027, 9.98, 8.553], [9.657, 0.68, 8.233], [9.904, 2.975, 11.62], [5.428, 6.012, 7.793], [2.886, 7.628, 8.029], [1.308, 4.886, 8.316], [3.126, 4.596, 14.423], [1.628, 6.247, 10.618], [9.919, 5.189, 6.522], [6.744, 0.096, 9.848], [0.228, 5.416, 12.666], [6.574, 5.019, 8.43], [10.076, 2.051, 9.028], [5.82, 3.424, 6.106], [1.634, 3.094, 10.308], [8.119, 10.048, 10.534], [2.877, 2.984, 14.581], [1.638, 6.098, 12.261], [6.456, 7.503, 5.749], [3.253, 1.098, 10.518], [9.812, 5.125, 10.254], [7.07, 8.876, 7.963], [1.858, 7.563, 12.918], [5.581, 3.836, 11.002], [6.51, 4.716, 9.997], [9.612, 4.586, 11.799], [3.194, 2.148, 15.922], [2.282, 8.903, 13.708], [3.097, 2.569, 8.139], [2.08, 8.963, 5.943], [1.762, 10.338, 6.774], [2.645, 7.499, 6.425], [8.332, 1.097, 7.423], [2.472, 10.2, 8.217], [7.482, 9.965, 5.603], [10.321, 6.966, 8.473], [2.47, 9.072, 10.422], [4.007, 6.961, 5.735], [0.552, 5.821, 9.45], [3.468, 0.603, 15.459], [2.395, 1.121, 6.019], [9.284, 10.115, 9.406], [4.196, 3.573, 10.232], [0.201, 0.15, 7.103], [9.241, 6.435, 7.352], [7.943, 5.784, 8.043], [0.28, 2.222, 10.492], [3.154, 8.936, 8.951], [2.169, 10.189, 12.723], [3.06, 2.556, 9.762], [5.884, 4.93, 5.451], [5.714, 4.242, 22.533], [5.716, 7.743, 22.526], [8.241, 0.749, 22.727], [0.301, 7.681, 20.394], [8.238, 7.747, 22.724], [4.457, 0.742, 24.11], [5.517, 0.637, 20.455], [9.707, 4.245, 24.122], [2.987, 7.739, 22.717], [1.66, 7.851, 18.833], [4.147, 8.004, 18.907], [0.467, 0.755, 22.529], [1.645, 2.695, 20.689], [1.654, 5.982, 20.818], [4.459, 4.24, 24.116], [8.179, 2.676, 19.168], [2.832, 9.49, 19.327], [5.747, 2.494, 24.49], [1.316, 4.907, 18.457], [0.463, 4.242, 22.539], [9.707, 7.746, 24.111], [8.124, 6.038, 19.351], [0.284, 4.375, 20.347], [3.308, 2.488, 24.545], [9.081, 9.421, 17.07], [6.919, 7.703, 18.918], [0.499, 9.497, 24.473], [9.412, 7.537, 18.882], [1.876, 9.493, 23.006], [0.465, 7.741, 22.528], [2.991, 0.745, 22.72], [3.308, 9.49, 24.531], [6.605, 4.463, 18.822], [0.084, 0.782, 20.406], [5.331, 4.222, 20.432], [6.503, 0.096, 18.661], [8.558, 6.0, 24.544], [9.711, 0.746, 24.114], [5.718, 0.752, 22.531], [1.871, 2.492, 23.019], [9.033, 0.87, 18.998], [5.747, 9.493, 24.478], [4.376, 2.344, 20.598], [7.123, 5.995, 23.015], [2.867, 2.344, 19.09], [8.239, 4.246, 22.736], [10.327, 6.459, 16.435], [3.309, 5.995, 24.542], [5.535, 7.821, 20.394], [7.126, 9.497, 23.014], [9.65, 2.625, 20.642], [4.283, 9.605, 20.77], [8.307, 9.344, 18.906], [6.886, 2.468, 20.713], [4.456, 7.74, 24.105], [1.871, 5.99, 23.018], [8.56, 9.496, 24.542], [3.086, 6.176, 18.919], [0.498, 5.997, 24.49], [7.123, 2.496, 23.021], [5.899, 0.099, 15.997], [9.651, 9.454, 20.476], [2.118, 5.25, 15.551], [1.621, 9.397, 20.929], [4.386, 6.048, 20.512], [4.256, 6.0, 17.324], [6.856, 5.988, 20.92], [7.011, 2.209, 17.428], [8.559, 2.495, 24.549], [5.747, 5.994, 24.482], [0.499, 2.492, 24.493], [2.988, 4.241, 22.733], [4.668, 4.831, 14.874], [6.23, 2.337, 11.295], [7.687, 8.562, 13.131], [9.265, 8.457, 14.239], [1.48, 9.013, 15.094], [6.482, 10.101, 13.634], [7.035, 4.97, 15.853], [6.713, 1.344, 12.639], [6.665, 7.035, 13.639], [6.681, 5.085, 13.852], [6.884, 9.51, 20.886], [4.76, 1.134, 13.217], [5.454, 4.553, 16.889], [5.775, 1.056, 17.343], [7.167, 2.389, 13.747], [8.024, 8.567, 11.163], [1.562, 0.631, 19.049], [2.227, 2.435, 17.15], [10.234, 8.378, 15.903], [4.171, 0.738, 18.587], [4.763, 10.453, 14.39], [9.231, 4.357, 18.854], [9.577, 5.976, 20.804], [10.366, 3.783, 16.248], [0.756, 5.008, 16.675], [3.858, 4.123, 18.96]]}, "structure_after_r2SCAN": {"cell_angstrom": [10.5, 10.5, 30.0], "elements": "Si Si O O O O O Si O O Si O O O Si O O O Si O O Si Si O O O O Si O O O O Si O Si O Si O Si O O O O O Si O Si Si Si O O Si Si O O O O O O Si O O O O O Si O Si Si O Si O O O O Hf O Hf Hf Hf O O O O O O Hf Hf Hf O O O Hf Hf Hf O O O O O Hf O O O O Hf Hf O O Hf O Hf O O O Hf Hf O O O Hf Hf O O Hf O Hf Hf O Hf O Hf O O O O O O O O O O O O O O Zr O O O O V O Zr O O Zr V O O O O Zr O V O O O V O", "tags": "00011101010000001100100100011011000111101101111110000000010110110001011022212212211211211212211211212222111122221212121212111122212211111111222211111111111111111111111111", "positions_angstrom": [[7.484, 8.54, 6.415], [7.099, 0.85, 6.403], [1.597, 6.34, 6.072], [4.058, 9.059, 14.013], [5.564, 4.357, 12.406], [8.356, 0.356, 11.826], [4.735, 9.194, 9.081], [2.215, 0.027, 11.12], [6.748, 2.186, 5.537], [0.759, 0.701, 10.9], [2.865, 2.581, 6.54], [6.34, 3.605, 7.647], [8.898, 7.745, 6.461], [1.711, 3.65, 6.103], [1.023, 4.974, 6.714], [5.766, 0.5, 7.303], [3.044, 5.344, 12.689], [8.42, 4.906, 12.526], [5.43, 6.338, 6.178], [4.28, 2.982, 5.9], [5.138, 2.854, 16.224], [6.027, 9.98, 8.553], [9.657, 0.68, 8.233], [9.974, 2.965, 11.624], [5.428, 6.012, 7.793], [2.886, 7.628, 8.029], [1.308, 4.886, 8.316], [3.394, 4.777, 14.159], [1.669, 6.377, 10.538], [9.919, 5.189, 6.522], [6.8, -0.016, 9.875], [0.456, 5.373, 12.614], [6.574, 5.019, 8.43], [10.076, 2.051, 9.028], [5.82, 3.424, 6.106], [1.68, 3.082, 10.305], [8.216, 9.912, 10.458], [3.269, 3.15, 14.26], [1.773, 6.206, 12.166], [6.456, 7.503, 5.749], [3.301, 1.079, 10.484], [9.906, 5.118, 10.245], [7.07, 8.876, 7.963], [1.933, 7.646, 12.898], [5.686, 3.741, 10.963], [6.537, 4.731, 9.997], [9.785, 4.588, 11.783], [3.614, 2.418, 15.656], [2.408, 8.972, 13.691], [3.097, 2.569, 8.139], [2.08, 8.963, 5.943], [1.762, 10.338, 6.774], [2.645, 7.499, 6.425], [8.332, 1.097, 7.423], [2.472, 10.2, 8.217], [7.482, 9.965, 5.603], [10.321, 6.966, 8.473], [2.489, 9.066, 10.428], [4.007, 6.961, 5.735], [0.592, 5.857, 9.423], [3.756, 0.817, 15.379], [2.395, 1.121, 6.019], [9.355, 10.044, 9.333], [4.275, 3.51, 10.232], [0.201, 0.15, 7.103], [9.241, 6.435, 7.352], [7.943, 5.784, 8.043], [0.324, 2.21, 10.475], [3.154, 8.936, 8.951], [2.26, 10.257, 12.713], [3.103, 2.541, 9.754], [5.884, 4.93, 5.451], [6.283, 4.745, 22.198], [6.285, 8.246, 22.191], [8.81, 1.252, 22.392], [0.841, 8.188, 20.044], [8.807, 8.25, 22.389], [5.026, 1.245, 23.775], [6.036, 1.155, 20.139], [10.276, 4.748, 23.787], [3.556, 8.242, 22.382], [2.182, 8.328, 18.481], [4.668, 8.483, 18.613], [1.036, 1.258, 22.194], [2.177, 3.189, 20.429], [2.19, 6.488, 20.485], [5.028, 4.744, 23.78], [8.708, 3.161, 18.776], [3.375, 9.992, 18.991], [6.316, 2.998, 24.155], [1.899, 5.14, 18.249], [1.032, 4.746, 22.204], [10.276, 8.249, 23.776], [8.661, 6.525, 18.983], [0.795, 4.851, 20.063], [3.877, 2.991, 24.21], [9.322, 9.885, 16.717], [7.446, 8.18, 18.609], [1.068, 10.0, 24.138], [9.972, 8.045, 18.408], [2.444, 9.996, 22.671], [1.034, 8.244, 22.193], [3.56, 1.249, 22.384], [3.877, 9.994, 24.196], [7.158, 4.948, 18.474], [0.596, 1.269, 20.089], [5.919, 4.712, 20.101], [6.962, 0.521, 18.371], [9.126, 6.504, 24.208], [10.28, 1.25, 23.778], [6.287, 1.256, 22.196], [2.44, 2.996, 22.684], [9.551, 1.344, 18.672], [6.316, 9.997, 24.142], [4.894, 2.869, 20.301], [7.692, 6.498, 22.68], [3.359, 2.887, 18.812], [8.808, 4.749, 22.401], [10.624, 6.458, 16.387], [3.878, 6.498, 24.206], [6.067, 8.317, 20.073], [7.695, 10.0, 22.679], [10.168, 3.099, 20.303], [4.82, 10.108, 20.438], [8.777, 9.861, 18.603], [7.433, 2.966, 20.35], [5.025, 8.243, 23.77], [2.44, 6.493, 22.683], [9.129, 9.999, 24.207], [3.586, 6.669, 18.616], [1.066, 6.5, 24.154], [7.692, 3.0, 22.686], [6.223, 0.401, 15.759], [10.191, 9.922, 20.135], [2.324, 5.364, 15.258], [2.177, 9.865, 20.587], [4.936, 6.517, 20.158], [4.619, 6.533, 16.96], [7.415, 6.464, 20.578], [7.488, 2.598, 17.104], [9.128, 2.998, 24.214], [6.316, 6.497, 24.147], [1.068, 2.995, 24.157], [3.556, 4.745, 22.398], [4.87, 5.143, 14.717], [6.434, 2.28, 11.144], [7.95, 8.603, 13.066], [9.418, 8.285, 14.309], [1.623, 9.097, 15.084], [6.622, 10.084, 13.514], [7.317, 5.244, 15.602], [6.906, 1.276, 12.498], [6.704, 7.205, 13.375], [6.832, 5.282, 13.661], [7.429, 10.01, 20.564], [4.93, 1.149, 13.053], [5.712, 4.963, 16.656], [6.226, 1.47, 17.028], [7.423, 2.273, 13.6], [8.231, 8.438, 11.089], [2.094, 1.149, 18.767], [2.713, 2.921, 16.869], [10.431, 8.464, 15.963], [4.676, 1.264, 18.304], [4.966, 10.528, 14.269], [9.773, 4.84, 18.57], [10.109, 6.526, 20.427], [10.692, 3.797, 16.236], [1.109, 5.059, 16.518], [4.501, 4.584, 18.557]]}, "run_times": ["melt and quench of 2 cells with the learned potential PET-MAD, 64 runs (170 atoms): 2,926 to 6,431 s each on 4 vCPUs (AMD EPYC, Intel Xeon).", "r²SCAN relaxation, 128 runs (170 atoms): 110 to 1,240 s each on 16 vCPUs (AMD EPYC, Intel Xeon).", "HSE06 single point, 3 runs (170 atoms): 637 to 2,384 s each on 16 vCPUs (AMD EPYC, Intel Xeon)."]}